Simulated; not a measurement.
{"formula": "MoO(HSO4)(SO4)", "space_group": "P2_1/c", "property": "refractive index and optical absorption", "method": {"name": "r²SCAN+U+rVV10 by independent particles, moved to HSE06's gap, without excitons, local fields, phonons or spin–orbit coupling", "program": "dft", "known_error": "We have no test on magnets, and in our tests on 54 other crystals with direct gaps over 1.2 eV, it missed the refractive index measured below the gap by 3% on average."}, "notes": ["In a magnet one shift for all transitions is crude, and those within an ion's own shell, which colour many such crystals, are missing. Local fields would lower the index and the absorption most for light polarised perpendicular to its layers. In our tests on four layered semiconductors, that index less the one within the layers was 0.2 to 0.6 too high, so a large birefringence may be half the real one, and a small one many times too small or of the wrong sign.", "The onsets share the error of HSE06's gap. In our one test on a magnet of a 4d or 5d metal HSE06's gap was about 2 eV wider than the measured one, and in 44 magnetic insulators of 3d metals it missed by 0.7 eV on average.", "Coordinates of k are in the reciprocal axes of the conventional cell.", "The remaining notes are on the crystal's structure and ground state.", "r²SCAN+U+rVV10 can choose the wrong magnetic order, or give one to a crystal that really has none.", "A U can give moments to a compound with one d electron that really has none, as it does the metal SrVO₃, and VO₂, whose ions really pair."], "caution": "Some of these results are doubtful; see the notes after them.", "structure": {"cell": {"a": 8.194, "b": 8.581, "c": 8.781, "beta": 91.48}, "sites": [["Mo", "4e", 0.253, 0.0113, 0.1735], ["H", "4e", 0.2502, 0.5114, 0.1564], ["S", "4e", 0.1688, 0.6848, 0.9925], ["S", "4e", 0.3601, 0.1721, 0.8528], ["O", "4e", 0.0092, 0.6645, 0.0487], ["O", "4e", 0.0719, 0.0906, 0.1493], ["O", "4e", 0.1831, 0.6527, 0.8267], ["O", "4e", 0.2154, 0.0996, 0.7859], ["O", "4e", 0.2353, 0.6533, 0.5068], ["O", "4e", 0.2957, 0.5818, 0.0736], ["O", "4e", 0.3497, 0.1538, 0.3387], ["O", "4e", 0.3751, 0.1458, 0.0224], ["O", "4e", 0.4899, 0.6158, 0.7155]], "relaxed_in": "r²SCAN+U+rVV10 (U = 2.7 eV on Mo)", "starting_structure": "a calculated one from the Open Quantum Materials Database"}, "values": {"refractive_index_at_long_wavelengths": 1.83, "electronic_permittivity": 3.34, "refractive_index_at_589_nm": 1.87, "refractive_index_at_589_nm_by_polarisation": {"along c": 1.83, "along b": 1.86, "along a": 1.92}, "birefringence_at_long_wavelengths": 0.088, "birefringence_at_589_nm": 0.093, "abbe_number": 25, "onset_of_direct_absorption_at_1_per_μm_eV": 3.48, "onset_above_band_gap_eV": 0.01, "onset_of_direct_absorption_at_10_per_μm_eV": 4.4, "direct_absorption_at_589_nm_per_μm": 0, "efficiency_of_an_ideal_solar_cell_0.5_μm_thick_by_direct_absorption_percent": 0.8}, "ground_state": {"method": "r²SCAN+U+rVV10", "program": "dft", "energy_above_hull_meV_per_atom": 0, "magnetic_order": "antiferromagnetic", "kind_of_order_is_decided_in_this_method": false}, "notes_on_the_results": {"notes": ["Every transition is moved up by 0.24 eV, which makes the least direct gap 3.47 eV, as in HSE06. That is also its band gap.", "The transition across r²SCAN+U+rVV10's least direct gap, at the zone-boundary point k = (0.5, 0, 0), is forbidden or nearly so: its Kane energy 2|p|²/m is under 0.01 eV. The first transition at that point whose mean Kane energy is 1 eV or more lies 2.25 eV higher.", "The polarisations' onsets lie close together: their spread, from where one reaches 1 per μm to where all do, is 0.03 eV.", "Up to 10 eV, the mean ε₂, smoothed by 0.1 eV, has peaks of 1.9 at 5.0 eV, 2.3 at 6.5 eV and 2.0 at 8.3 eV.", "HSE06 can hold up moments and open a false gap in a compound of a 4d or 5d metal that is really a metal, as many ruthenates and molybdates are.", "The remaining notes are on the crystal's structure and ground state.", "The magnetic order is undecided, since the lowest states are too close to rank with confidence.", "The gap depends on the order: in r²SCAN+U+rVV10 and on the same k-points, another state, with a net moment of 0.5 μB per formula unit, has a gap that is 0.25 eV narrower.", "The gap in r²SCAN+U+rVV10 may be too narrow, but a U on Mo or W can also open a gap in a crystal that is really a metal."]}, "run_times": {"this_property": ["HSE06 single point with band energies, 2 runs (52 atoms, 12 k-points, bands at 7 k-points, spin-polarised): 92 to 93 s each on 32 vCPUs (AMD EPYC).", "PBEsol+U single point, 2 runs (52 atoms, 4 k-points, spin-polarised): 21 to 26 s each on 4 vCPUs (AMD EPYC).", "PBEsol+U search for the lowest filling of the orbitals (52 atoms, 4 k-points, spin-polarised, light settings): 36 s on 4 vCPUs (AMD EPYC).", "r²SCAN+U+rVV10 single point with independent-particle optics (52 atoms, 72 k-points, 36-point k-mesh for the optics, 322 bands, k·p interpolation between the k-points, spin-polarised): 3.8 min on 16 vCPUs (AMD EPYC).", "r²SCAN+U+rVV10 single point with independent-particle optics (52 atoms, 72 k-points, 1 k-point for the optics, 97 empty bands, spin-polarised): 4.3 min on 16 vCPUs (AMD EPYC).", "Together these used 3.9 vCPU-hours."]}}